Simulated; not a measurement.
{"formula": "MgHg4Te5", "space_group": "I-4m2", "property": "quasiparticle band gap", "method": {"name": "G₀W₀ from HSE06, without phonons or spin–orbit coupling", "program": "dft", "known_error": "In our tests on six crystals whose gaps in r²SCAN are too narrow to start from, G₀W₀ from HSE06 without spin–orbit coupling was 0.1 to 0.5 eV wider than the measured gap."}, "notes": ["Spin–orbit coupling on Hg and Te can narrow the gap by tenths of an eV or more where their p or d states form a band edge, above all a degenerate one.", "The DFT code gives the quasiparticle levels, and our own scripts extrapolate them in plane waves and k-points and interpolate them onto a denser mesh of k-points."], "values": {"band_gap_eV": 0.66, "gap_type": "direct", "valence_top_at": "Γ", "conduction_bottom_at": "Γ", "least_direct_gap_eV": 0.66, "numerical_error_eV": 0.07, "quasiparticle_weight_at_valence_top": 0.74, "quasiparticle_weight_at_conduction_bottom": 0.76, "gap_between_the_same_states_in_HSE06_eV": 0.49, "gap_between_the_same_states_with_bare_exchange_eV": 4.8, "band_gap_with_spin_orbit_eV": null}, "structure": {"cell": {"a": 4.612, "c": 32.401}, "sites": [["Mg", "2a", 0, 0, 0], ["Hg", "4e", 0, 0, 0.1996], ["Hg", "4e", 0, 0, 0.401], ["Te", "2c", 0, 0.5, 0.25], ["Te", "4f", 0, 0.5, 0.0481], ["Te", "4f", 0, 0.5, 0.6493]], "relaxed_in": "r²SCAN+rVV10", "starting_structure": "a calculated one from the Materials Project"}, "ground_state": {"method": "r²SCAN+rVV10", "program": "dft", "energy_above_hull_meV_per_atom": 7, "band_gap_eV": 0.1, "band_gap_with_spin_orbit_eV": 0.0, "magnetic_order": "none"}, "notes_on_the_results": {"notes": ["On 50 k-points, with the screening and the empty bands cut off at 100 eV, G₀W₀'s gap is an unconverged 0.57 eV. Extrapolating the mesh, from 25 and 50 points, changes that by +0.05 eV. Extrapolating the basis, by runs with harder PAW files and cutoffs of up to 260 eV on a coarser mesh, and by a remainder that is fitted to higher cutoffs in small cells, changes it by +0.04 eV. The numerical error is about ±0.07 eV, mostly from the basis.", "The gap with spin–orbit coupling isn't given as a value. The coupling leaves r²SCAN with little or no gap. Adding its shifts all the same would leave 0.53 eV, which may be far out."]}, "run_times": {"this_property": ["G₀W₀@HSE06 quasiparticle energies with their ground state, 3 runs (10 atoms): from 45 s (2×2×2 k-mesh, 927 bands, 105 eV screening cutoff) to 92 s (25 k-points, 867 bands, 100 eV screening cutoff) on 16 vCPUs (AMD EPYC), summing to 3.7 min.", "G₀W₀@HSE06 quasiparticle energies with their ground state, 2 runs (10 atoms): 43 s (50 k-points, 867 bands, 100 eV screening cutoff) and 2.6 min (2×2×2 k-mesh, 3,365 bands, 260 eV screening cutoff) on 60 vCPUs.", "G₀W₀@HSE06 quasiparticle energies with their ground state (10 atoms, 2×2×2 k-mesh, 867 bands, 100 eV screening cutoff): 61 s on 4 vCPUs (AMD EPYC).", "r²SCAN+rVV10 single point with band energies, 2 runs (10 atoms, 81 k-points): 18 s (bands at 2 k-points) and 24 s (bands at 10 k-points) on 4 vCPUs.", "r²SCAN single point, 2 runs (10 atoms): 9 s (25 k-points) and 22 s (128 k-points) on 4 vCPUs (AMD EPYC).", "r²SCAN single point with band energies, 3 runs (10 atoms, 81 k-points): from 16 s (bands at 3 k-points) to 40 s (bands at 53 k-points) on 4 vCPUs (AMD EPYC), summing to 72 s.", "r²SCAN+SOC single point with band energies (10 atoms, 49 k-points, with a search for the band edges over many further k-points): 2.3 min on 16 vCPUs (AMD EPYC).", "r²SCAN single point with band energies (10 atoms, 81 k-points, bands at 2 k-points): 13 s on 4 vCPUs (AMD EPYC).", "Together these used 5.2 vCPU-hours."]}}